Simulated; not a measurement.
{"material": "amorphous SiO₂/largely crystalline HfO₂ with an oxide layer of 75% V and 25% Tc", "family": "dipole layers between amorphous silica and largely crystalline hafnia", "design": {"dopant": "Tc", "codopant": "V", "share": 75}, "added_cations_1e14_per_cm2": {"Tc": 1.81, "V": 5.44}, "method": "Learned potentials made this structure. NEP89 quenched the two films, and PET-MAD relaxed them, and then, with every mass set to 25 u, melted the middle of the stack at 5000 K, held it at 3200 K for 4.5 ps, cooled it to 1400 K in 9 ps and then to 100 K, and relaxed it. r²SCAN at 500 eV (PAW, Γ point, dipole correction) then relaxed it for up to 12 steps, towards 0.12 eV/Å. Atoms tagged 0 stayed where the potentials put them, and those tagged 2 moved as one body. The undoped stacks' and crystalline oxides' values were calculated beforehand in the DFT code, with the same PAW files. A threshold shift is the vacuum step of a blank, which is the same stack with a layer of HfO₂, less this stack's. In trials with Tc alone, no chain of bonds joined the silica to the hafnia in 8 of 11 cells. The shift of such a cell is that of two separate faces with the oxide between them, and not of a bonded gate stack.", "check_against_measurements": "This method missed its check: for six elements, differences between mean shifts were 0.32 V off, where 0.25 was allowed and predicting no change gives 0.44. That supports a large change's direction, and not its size. The other quantities are unchecked. No measured shift was compared for Tc. No measured shift was compared for V.", "limits": "There is no silicon channel, gate metal or fixed charge, and the layer was put at the interface by hand. The potentials have no explicit long-range electrostatics. PET-MAD's energies favour large dipoles more than r²SCAN's do, so it probably exaggerates differences between layers. The slab's free faces can set its gap. The melt's height is fixed by an assumed volume for each oxide, which the added thickness mostly repeats.", "note": "This is one small glass. Its step scatters from glass to glass by 0.6 to 1.2 V, depending on the layer, so only the mean of many is a prediction. A state's shares are as the DFT code divides it among the atoms, and another division would give other shares.", "zero_of_the_shifts": "The blank only adds HfO₂ to HfO₂, which should shift nothing, yet its vacuum step lies 0.26 ± 0.05 V from that of the stack with no layer, for an unknown cause. So the zero of these shifts is unsure by about that much, and those from the blank were mostly more negative than the measured ones. This layer's mean shift is negative from the blank and positive from the stack with no layer, so the calculation doesn't show which way it moves a threshold.", "left_out_of_the_mean_because": "the gap was under 0.2 eV", "r2SCAN": {"vacuum_step_hafnia_less_silica_eV": -0.347, "slab_gap_eV": 0.018, "highest_filled_state_shares": {"Si": 0.0, "O": 0.93, "Hf": 0.04, "V": 0.02, "Tc": 0.0}, "lowest_empty_state_shares": {"Si": 0.01, "O": 0.47, "Hf": 0.01, "V": 0.02, "Tc": 0.49}, "threshold_shift_V": -1.046, "largest_force_left_eV_per_angstrom": 0.548, "dopants": {"Tc": {"effective_coordination_number": 4.5, "oxygen_bond_angstrom": 1.795, "share_of_its_oxygens_on_Si": 0.2, "share_of_its_oxygens_on_Hf": 0.5}, "V": {"effective_coordination_number": 3.52, "oxygen_bond_angstrom": 1.701, "share_of_its_oxygens_on_Si": 0.3, "share_of_its_oxygens_on_Hf": 0.39}}, "Si_O_Si_bridges": 43, "oxygens_on_one_Si": 10, "O_O_bonds": 0}, "structure_from_the_learned_potentials": {"cell_angstrom": [10.5, 10.5, 31.0], "elements": "Si O O O O O O O O O Si Si O Si O O O O O Si O O Si Si Si O O Si O O O O O Si Si Si Si O O O Si O Si O O Si O Si O O O O O O O Si Si O O Si O Si Si O O Si O O O O O Si Hf Hf O Hf Hf O O O Hf O Hf O O O O O O O O O O O Hf Hf O O O O O O O O O O O Hf O O O Hf O Hf Hf O Hf O O Hf O Hf Hf O O Hf O O Hf O O Hf Hf O Hf O O O Hf O Hf O O Hf O O O V O V O V O O O O V V O Tc O Tc O O O O O V O O O O O O", "tags": "010010000000111110100001100110100011110101010110101010110010011000011110111212122212222222211122112221121221121212111212122211122111212111121221111111111111111111111111111111", "positions_angstrom": [[1.001, 0.464, 6.473], [0.762, 9.228, 10.3], [0.733, 9.462, 5.846], [10.414, 1.648, 6.132], [3.102, 0.867, 12.293], [9.079, 9.995, 8.81], [3.467, 5.588, 7.685], [7.79, 6.24, 5.485], [2.524, 7.428, 5.86], [0.857, 7.606, 7.798], [3.625, 1.691, 6.937], [9.263, 5.832, 6.068], [7.231, 1.853, 14.789], [5.665, 2.293, 14.79], [4.223, 5.642, 11.52], [6.693, 5.039, 12.353], [8.076, 6.955, 11.205], [1.061, 4.887, 8.034], [0.62, 10.166, 12.793], [0.24, 6.236, 8.428], [2.949, 3.075, 7.423], [9.174, 3.035, 8.164], [0.988, 7.881, 6.195], [7.988, 5.356, 11.396], [2.94, 4.693, 11.375], [4.939, 6.402, 5.537], [7.831, 2.153, 6.107], [9.31, 1.691, 11.417], [0.137, 6.324, 10.006], [4.55, 7.909, 7.617], [4.872, 1.791, 10.561], [6.599, 3.22, 8.164], [0.977, 0.293, 8.079], [2.572, 4.368, 8.298], [5.358, 5.986, 12.618], [0.073, 10.369, 9.357], [0.201, 6.066, 11.6], [7.295, 9.259, 10.708], [10.41, 6.859, 5.475], [5.859, 7.526, 12.418], [3.802, 6.824, 6.652], [8.197, 2.482, 10.51], [9.294, 2.764, 6.541], [7.792, 4.812, 9.88], [5.089, 1.95, 6.269], [6.73, 7.816, 11.099], [2.806, 4.206, 9.848], [7.906, 3.385, 9.142], [10.362, 2.271, 12.526], [3.947, 0.714, 8.17], [5.287, 2.308, 13.202], [9.305, 6.053, 7.692], [10.354, 1.122, 10.323], [6.349, 5.993, 7.647], [1.594, 5.343, 11.946], [4.204, 2.09, 12.04], [7.565, 9.588, 9.141], [6.233, 4.165, 5.71], [0.2, 7.537, 12.284], [6.339, 5.727, 6.04], [6.504, 0.295, 8.915], [4.97, 0.573, 9.435], [1.01, 8.879, 11.883], [2.498, 0.951, 6.025], [7.126, 8.416, 8.122], [6.422, 2.822, 6.578], [9.533, 4.225, 5.815], [9.468, 5.074, 12.022], [5.758, 7.221, 9.934], [3.231, 3.343, 12.162], [4.376, 9.775, 10.244], [5.906, 7.376, 8.352], [0.202, 0.259, 20.312], [3.487, 10.372, 19.823], [4.657, 1.265, 20.696], [8.821, 7.059, 25.096], [5.092, 7.886, 21.438], [1.817, 8.313, 23.512], [3.591, 9.356, 21.847], [1.82, 0.339, 23.706], [3.57, 9.726, 23.996], [5.319, 8.314, 23.514], [3.558, 5.154, 19.861], [0.073, 5.909, 25.52], [3.569, 3.102, 25.467], [8.82, 5.587, 23.71], [0.07, 8.349, 25.468], [5.318, 3.063, 23.51], [7.066, 3.101, 25.466], [7.069, 8.352, 25.471], [3.571, 0.662, 25.52], [5.246, 6.662, 19.435], [8.818, 9.621, 20.011], [5.135, 6.718, 16.633], [3.57, 4.474, 23.995], [0.07, 9.724, 23.998], [1.606, 5.719, 19.509], [10.409, 6.922, 21.38], [0.07, 3.101, 25.465], [7.069, 0.662, 25.525], [1.82, 3.064, 23.51], [2.527, 6.78, 15.648], [4.061, 4.641, 17.782], [3.57, 5.912, 25.523], [3.415, 6.748, 21.294], [8.819, 8.314, 23.514], [5.322, 0.338, 23.706], [7.138, 5.509, 20.016], [5.182, 9.103, 19.834], [5.319, 5.588, 23.707], [0.432, 0.74, 18.382], [7.069, 9.724, 24.0], [7.23, 4.199, 21.796], [1.821, 7.059, 25.094], [5.371, 2.898, 21.435], [3.857, 8.99, 17.723], [8.722, 7.936, 21.296], [8.819, 0.337, 23.711], [8.171, 7.124, 19.615], [5.32, 1.809, 25.094], [2.064, 1.095, 20.599], [8.82, 1.81, 25.095], [5.319, 7.059, 25.096], [7.068, 5.913, 25.52], [3.543, 4.048, 21.86], [3.492, 10.422, 16.241], [7.178, 1.705, 21.542], [0.07, 0.662, 25.521], [1.821, 1.811, 25.094], [10.469, 1.64, 21.839], [0.088, 9.394, 21.898], [1.601, 7.889, 21.402], [7.068, 4.475, 23.995], [0.144, 4.258, 21.97], [0.071, 4.475, 23.995], [4.646, 5.959, 14.051], [2.797, 3.312, 19.638], [5.424, 4.222, 20.014], [9.096, 3.127, 21.286], [1.822, 5.589, 23.704], [1.663, 2.942, 21.401], [3.566, 8.353, 25.466], [8.819, 3.063, 23.512], [1.55, 2.326, 18.333], [6.729, 4.923, 17.866], [0.341, 3.053, 19.813], [4.111, 8.828, 15.06], [4.008, 7.146, 15.262], [3.144, 0.948, 17.972], [5.42, 4.916, 16.889], [5.154, 9.888, 12.825], [5.284, 8.114, 18.258], [1.7, 2.646, 14.284], [6.568, 0.535, 18.965], [1.895, 0.224, 15.088], [9.989, 6.144, 17.877], [0.117, 4.991, 18.737], [3.861, 9.79, 11.933], [9.917, 1.097, 14.882], [7.472, 0.355, 20.335], [4.753, 1.215, 15.547], [0.921, 1.252, 13.865], [0.759, 3.935, 17.464], [8.386, 0.7, 12.355], [6.864, 6.884, 21.689], [1.737, 9.165, 19.88], [8.9, 4.527, 19.732], [8.314, 0.65, 14.13], [7.06, 9.615, 21.737], [5.575, 3.729, 15.546], [6.602, 8.669, 17.62], [8.85, 1.464, 19.906], [7.87, 9.713, 14.572], [2.6, 8.566, 12.203]]}, "structure_after_r2SCAN": {"cell_angstrom": [10.5, 10.5, 31.0], "elements": "Si O O O O O O O O O Si Si O Si O O O O O Si O O Si Si Si O O Si O O O O O Si Si Si Si O O O Si O Si O O Si O Si O O O O O O O Si Si O O Si O Si Si O O Si O O O O O Si Hf Hf O Hf Hf O O O Hf O Hf O O O O O O O O O O O Hf Hf O O O O O O O O O O O Hf O O O Hf O Hf Hf O Hf O O Hf O Hf Hf O O Hf O O Hf O O Hf Hf O Hf O O O Hf O Hf O O Hf O O O V O V O V O O O O V V O Tc O Tc O O O O O V O O O O O O", "tags": "010010000000111110100001100110100011110101010110101010110010011000011110111212122212222222211122112221121221121212111212122211122111212111121221111111111111111111111111111111", "positions_angstrom": [[1.001, 0.464, 6.473], [0.693, 9.195, 10.277], [0.733, 9.462, 5.846], [10.414, 1.648, 6.132], [2.998, 0.704, 12.035], [9.079, 9.995, 8.81], [3.467, 5.588, 7.685], [7.79, 6.24, 5.485], [2.524, 7.428, 5.86], [0.857, 7.606, 7.798], [3.625, 1.691, 6.937], [9.263, 5.832, 6.068], [6.833, 1.259, 14.985], [5.25, 1.635, 14.858], [4.234, 5.593, 11.494], [6.728, 4.926, 12.265], [8.101, 6.914, 11.205], [1.061, 4.887, 8.034], [0.478, 10.076, 12.759], [0.24, 6.236, 8.428], [2.949, 3.075, 7.423], [9.174, 3.035, 8.164], [0.988, 7.881, 6.195], [8.025, 5.312, 11.352], [2.964, 4.622, 11.37], [4.939, 6.402, 5.537], [7.831, 2.153, 6.107], [9.246, 1.668, 11.438], [0.163, 6.317, 10.007], [4.55, 7.909, 7.617], [4.864, 1.754, 10.54], [6.599, 3.22, 8.164], [0.977, 0.293, 8.079], [2.572, 4.368, 8.298], [5.41, 5.862, 12.574], [0.058, 10.375, 9.354], [0.218, 5.997, 11.591], [7.308, 9.219, 10.707], [10.41, 6.859, 5.475], [5.895, 7.413, 12.423], [3.802, 6.824, 6.652], [8.169, 2.491, 10.517], [9.294, 2.764, 6.541], [7.84, 4.831, 9.82], [5.089, 1.95, 6.269], [6.751, 7.767, 11.105], [2.815, 4.144, 9.843], [7.906, 3.385, 9.142], [10.311, 2.177, 12.574], [3.947, 0.714, 8.17], [5.07, 1.823, 13.254], [9.305, 6.053, 7.692], [10.306, 1.105, 10.35], [6.349, 5.993, 7.647], [1.62, 5.291, 11.931], [4.102, 1.932, 11.985], [7.565, 9.588, 9.141], [6.233, 4.165, 5.71], [0.121, 7.458, 12.294], [6.339, 5.727, 6.04], [6.504, 0.295, 8.915], [4.967, 0.535, 9.428], [0.897, 8.8, 11.848], [2.498, 0.951, 6.025], [7.126, 8.416, 8.122], [6.422, 2.822, 6.578], [9.533, 4.225, 5.815], [9.495, 4.981, 11.963], [5.774, 7.195, 9.933], [3.275, 3.276, 12.174], [4.457, 9.702, 10.232], [5.906, 7.376, 8.352], [-0.447, -0.823, 20.309], [2.855, 9.34, 19.786], [3.986, 0.225, 20.719], [8.18, 5.957, 25.14], [4.433, 6.838, 21.497], [1.176, 7.211, 23.555], [2.928, 8.284, 21.873], [1.179, -0.764, 23.75], [2.929, 8.623, 24.039], [4.679, 7.211, 23.557], [2.91, 4.106, 19.942], [-0.568, 4.807, 25.563], [2.929, 2.0, 25.51], [8.179, 4.484, 23.754], [-0.571, 7.247, 25.512], [4.677, 1.96, 23.554], [6.425, 1.999, 25.509], [6.428, 7.249, 25.515], [2.93, -0.44, 25.564], [4.58, 5.675, 19.478], [8.16, 8.536, 19.995], [4.355, 5.876, 16.734], [2.929, 3.372, 24.039], [-0.571, 8.622, 24.042], [0.958, 4.728, 19.615], [9.785, 5.836, 21.434], [-0.57, 1.999, 25.508], [6.428, -0.44, 25.568], [1.179, 1.962, 23.554], [2.175, 5.633, 15.031], [3.394, 3.681, 17.853], [2.93, 4.809, 25.566], [2.785, 5.676, 21.386], [8.178, 7.211, 23.557], [4.681, -0.764, 23.75], [6.485, 4.435, 20.1], [4.557, 8.089, 19.923], [4.678, 4.486, 23.75], [-0.231, -0.293, 18.377], [6.428, 8.622, 24.044], [6.573, 3.12, 21.835], [1.18, 5.956, 25.137], [4.729, 1.835, 21.478], [3.396, 8.256, 17.763], [8.159, 6.908, 21.385], [8.178, -0.765, 23.754], [7.558, 6.06, 19.695], [4.68, 0.707, 25.137], [1.397, 0.062, 20.499], [8.179, 0.707, 25.139], [4.678, 5.957, 25.14], [6.427, 4.81, 25.564], [2.914, 2.962, 21.898], [3.066, 9.725, 16.254], [6.541, 0.643, 21.588], [-0.57, -0.44, 25.564], [1.18, 0.709, 25.137], [9.863, 0.542, 21.86], [-0.574, 8.302, 21.902], [0.99, 6.818, 21.438], [6.428, 3.373, 24.039], [-0.497, 3.16, 22.01], [-0.57, 3.372, 24.038], [4.776, 5.648, 14.017], [2.11, 2.314, 19.679], [4.78, 3.17, 20.044], [8.456, 2.023, 21.34], [1.182, 4.487, 23.747], [1.023, 1.86, 21.453], [2.925, 7.25, 25.509], [8.178, 1.961, 23.555], [0.86, 1.317, 18.374], [6.082, 4.041, 17.932], [-0.332, 2.011, 19.87], [3.362, 8.047, 15.088], [3.58, 6.361, 15.153], [2.532, 0.091, 17.971], [4.742, 4.091, 16.999], [4.868, 9.609, 12.969], [4.681, 7.161, 18.346], [1.701, 2.314, 14.288], [5.932, -0.487, 19.025], [1.517, -0.097, 15.144], [9.319, 5.209, 18.071], [-0.542, 4.006, 18.87], [3.756, 9.614, 11.857], [9.646, 1.026, 14.868], [6.843, -0.718, 20.399], [4.367, 0.48, 15.534], [0.7, 1.054, 13.936], [0.059, 2.983, 17.56], [8.256, 0.744, 12.381], [6.243, 5.84, 21.694], [1.134, 8.094, 19.897], [8.253, 3.48, 19.806], [8.094, 0.413, 14.117], [6.409, 8.538, 21.772], [4.946, 3.056, 15.576], [6.084, 7.563, 17.778], [8.228, 0.396, 19.938], [7.968, 9.35, 14.297], [2.476, 8.443, 12.1]]}, "run_times": ["melt and quench of 2 cells with the learned potential PET-MAD, 64 runs (174 atoms): 2,580 to 5,944 s each on 4 vCPUs (AMD EPYC, Intel Xeon).", "r²SCAN relaxation, 127 runs (174 atoms): 127 to 1,290 s each on 16 vCPUs (AMD EPYC, Intel Xeon).", "HSE06 single point, 4 runs (174 atoms): 1,443 to 2,003 s each on 16 vCPUs (Intel Xeon)."]}